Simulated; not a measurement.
{"formula": "LiRhS2", "space_group": "P-3m1", "property": "lattice thermal conductivity", "of": {"temperature_K": 300}, "method": {"name": "the phonons' Boltzmann equation with three-phonon, four-phonon and isotope scattering, and wave-like tunnelling between branches, on forces from r²SCAN", "program": "The DFT code, phono3py 4.13 and FourPhonon 1.3, with our own scripts for the force constants", "known_error": "In our test of r²SCAN near 300 K on 44 crystals that are bonded in three dimensions, it lay typically 13% above single crystals' measured values and 50% above polycrystals', and one in ten was off by a factor of 2."}, "notes": ["The conductivity is a mean over directions, for the perfect lattice as it is at 0 K, whether or not that survives to this temperature.", "The force constants were fitted to the forces in 108 randomly displaced supercells, with Born charges found by perturbation theory with r²SCAN.", "The strongest bonds set the cubic forces' share, which says little of a loosely held atom.", "The carriers' medians are weighted by the heat that each mode carries, and that of the free path needn't be the product of the other two. These medians follow whichever modes still carry the heat, so more scattering can raise them.", "The carriers' speed along a direction is only its part that way, and the figures that name no direction are of the mean.", "Branches are counted from the lowest at each wavevector.", "The phonons' mesh has 3,971 wavevectors, and a listed mode's share of the heat is that of all its equivalent wavevectors together. The modes nearest Γ also stand for the longer waves that the mesh misses, so their shares, and those of the lowest frequencies, depend on the mesh.", "Tunnelling between branches is in the conductivity, and is left out of the shares of the heat and of the medians.", "The grains' walls are taken to scatter every phonon. The values by axis within one grain include tunnelling.", "The crystal is taken as perfectly ordered, and any mixing of its elements on one kind of site, as in a solid solution, would usually lower the conductivity, and greatly if their masses differ widely.", "Wavevectors q are in the reciprocal axes of the conventional cell."], "structure": {"cell": {"a": 3.562, "c": 5.719}, "sites": [["Li", "1a", 0, 0, 0], ["Rh", "1b", 0, 0, 0.5], ["S", "2d", "1/3", "2/3", 0.286]], "relaxed_in": "r²SCAN", "starting_structure": "a calculated one, made by putting other elements into a structure from the Materials Project or the Crystallography Open Database and relaxing it with the learned potential PET-OMat"}, "values": {"conductivity_W_per_m_K": 10, "conductivity_by_axis_W_per_m_K": {"a": 15, "b": 15, "c": 1.8}, "isotopically_pure_conductivity_W_per_m_K": 10, "conductivity_in_100_nm_grains_W_per_m_K": 7.6, "conductivity_by_axis_within_one_100_nm_grain_W_per_m_K": {"a": 11, "b": 11, "c": 1.3}, "frequency_below_which_heat_is_carried_in_100_nm_grains_cm-1": {"50%": 122, "90%": 191}, "percent_of_heat_by_the_lowest_three_branches_in_100_nm_grains": 90, "lattice_thermal_diffusivity_mm2_per_s": 4.4, "isochoric_heat_capacity_MJ_per_m3_K": 2.33, "heat_carriers": {"median_free_path_nm": 27, "median_speed_km_per_s": 3.7, "median_lifetime_ps": 6.5, "percent_of_heat_capacity_that_carries_half_the_heat": 2.7}, "heat_carriers_along_the_best_direction": {"median_speed_km_per_s": 3.1, "median_lifetime_ps": 6.5, "percent_of_heat_capacity_that_carries_half_the_heat": 1.8}, "heat_carriers_along_the_worst_direction": {"median_speed_km_per_s": 1.5, "median_lifetime_ps": 7.3, "percent_of_heat_capacity_that_carries_half_the_heat": 0.52}, "frequency_below_which_heat_is_carried_cm-1": {"50%": 117, "90%": 182}, "percent_of_heat_by_frequency_cm-1": {"0 to 25": 7, "25 to 50": 9, "50 to 75": 11, "75 to 100": 15, "100 to 125": 18, "125 to 150": 14, "150 to 175": 14, "175 to 200": 5, "200 to 225": 2, "225 to 250": 1, "over 250": 4}, "percent_of_heat_by_branch": {"1": 14, "2": 43, "3": 36, "4": 2, "5": 1, "6": 1, "7 to 12": 3}, "modes_that_carry_the_most_heat": [{"branch": 2, "at": "q = (1/19, 0, 0)", "equivalent_wavevectors": 6, "frequency_cm-1": 20, "speed_km_per_s": 3.7, "lifetime_ps": 190, "percent_of_heat": 4.5}, {"branch": 3, "at": "q = (1/19, 0, 0)", "equivalent_wavevectors": 6, "frequency_cm-1": 35, "speed_km_per_s": 6.1, "lifetime_ps": 33, "percent_of_heat": 2.2}, {"branch": 3, "at": "q = (2/19, 1/19, 0)", "equivalent_wavevectors": 12, "frequency_cm-1": 91, "speed_km_per_s": 5.9, "lifetime_ps": 14, "percent_of_heat": 1.0}, {"branch": 3, "at": "q = (1/19, 1/19, 0)", "equivalent_wavevectors": 6, "frequency_cm-1": 60, "speed_km_per_s": 6.0, "lifetime_ps": 21, "percent_of_heat": 1.0}, {"branch": 3, "at": "q = (2/19, 0, 0)", "equivalent_wavevectors": 6, "frequency_cm-1": 69, "speed_km_per_s": 6.0, "lifetime_ps": 22, "percent_of_heat": 0.9}, {"branch": 2, "at": "q = (1/19, 1/19, 0)", "equivalent_wavevectors": 6, "frequency_cm-1": 37, "speed_km_per_s": 3.9, "lifetime_ps": 48, "percent_of_heat": 0.9}, {"branch": 3, "at": "q = (1/19, 1/19, 1/11)", "equivalent_wavevectors": 12, "frequency_cm-1": 62, "speed_km_per_s": 5.7, "lifetime_ps": 11, "percent_of_heat": 0.9}, {"branch": 2, "at": "q = (2/19, 1/19, 0)", "equivalent_wavevectors": 12, "frequency_cm-1": 57, "speed_km_per_s": 4.0, "lifetime_ps": 20, "percent_of_heat": 0.7}], "heat_capacity_weighted_anharmonic_linewidth_percent_of_frequency": 2.3, "cubic_forces_at_classical_thermal_displacements_percent_of_harmonic": 17, "four_phonon_percent_of_heat_carrying_phonons_scattering": 13, "tunnelling_percent_of_conductivity": 2}, "ground_state": {"method": "r²SCAN", "program": "dft", "energy_above_hull_meV_per_atom": 0, "magnetic_order": "none"}, "notes_on_the_results": {"notes": ["The conductivity would be 19% higher without four-phonon scattering, and 1% higher in the relaxation-time approximation.", "Our own correction for the longest sound waves, which phono3py's mesh samples poorly, gives 5% of the conductivity.", "By the fitted force constants, the lowest optical mode at Γ is 178 cm⁻¹, moving the atoms mostly perpendicular to c, with 91% of its kinetic energy on Li; and the lowest mode of the waves that double the cell, at A, is 48 cm⁻¹, moving the atoms mostly perpendicular to c, with 68% of its kinetic energy on Rh and 32% on S. A mode can be low because its atoms are heavy, so these shares needn't show which atom is held most loosely.", "A separate calculation of its harmonic spectrum, by frozen waves, found no imaginary mode at its own wavevectors.", "The remaining notes are on the crystal's structure and ground state.", "At its size, the gap in r²SCAN is typically 20 to 40% too narrow, by our tests, and can be under half the real one."]}, "run_times": {"this_property": ["Drawing of randomly displaced supercells: 1 s on 4 vCPUs (AMD EPYC).", "r²SCAN single point, 105 runs: from 4 s (16 atoms, 20 k-points) to 57 s (28 atoms, 20 k-points) on 4 vCPUs, summing to 23 min.", "r²SCAN single point, 7 runs (32 atoms): from 4 s (18 k-points) to 8 s (36 k-points) on 16 vCPUs, summing to 34 s.", "r²SCAN DFPT permittivity and Born charges with their ground state (4 atoms, 450 k-points, further k-points of its own for the field's response): 13 s on 4 vCPUs (Intel Xeon 6975P-C).", "phono3py and FourPhonon, phonon Boltzmann transport with three-phonon scattering and randomly sampled four-phonon processes, after a fit of force constants to given forces (4 atoms, 3,971 three-phonon q-points): 3.7 min on 16 vCPUs (AMD EPYC).", "Together these used 2.7 vCPU-hours."]}}